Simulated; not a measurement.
{"formula": "BaAgInF6", "space_group": "P312", "property": "large polarons", "method": {"name": "r²SCAN, by Fröhlich's model and Feynman's solution of it, from the band masses, the Born charges and the vibrations at Γ", "program": "dft", "known_error": "In our tests on six simple semiconductors and halides, the electrons' coupling lay within 20% of the value that follows from measurements in five (listed by Devreese, arXiv:cond-mat/0004497) and was half of it in CuCl (whose measured phonon we took from memory), and holes, edges of d or f bands and compounds of Pb, Bi or Po weren't tested."}, "notes": ["The remaining notes are on the crystal's structure and ground state.", "r²SCAN puts Cu's and Ag's filled d levels too high, so such a compound's gap is typically 1 to 2 eV too narrow, and can close."], "values": {"electron_frohlich_coupling": null, "electron_polaron_binding_meV": null, "electron_polaron_mass_m_e": null, "hole_frohlich_coupling": null, "hole_polaron_binding_meV": null, "hole_polaron_mass_m_e": null, "mean_longitudinal_polar_phonon_meV": null}, "structure": {"cell": {"a": 5.957, "c": 5.416}, "sites": [["Ag", "1a", 0, 0, 0], ["Ba", "1d", "1/3", "2/3", 0.5], ["In", "1e", "2/3", "1/3", 0], ["F", "6l", 0.3793, 0.0431, 0.7828]], "relaxed_in": "r²SCAN", "starting_structure": "a calculated one from the Alexandria database"}, "ground_state": {"method": "r²SCAN", "program": "dft", "energy_above_hull_meV_per_atom": 64, "magnetic_order": "none"}, "notes_on_the_results": {"notes": ["A vibration at Γ is too near zero to tell whether the crystal would distort. It lies at 17i cm⁻¹, and its kinetic energy is 50% F, 28% Ag and 14% In. The model can't be solved with that vibration. ε∞, which doesn't depend on the vibrations, is 2.23."]}, "run_times": {"this_property": ["r²SCAN DFPT Γ-point phonons, permittivity and Born charges with their ground state (9 atoms, 96 k-points, further k-points of its own for the field's response): 42 s on 16 vCPUs (Intel Xeon).", "r²SCAN single point with band energies, 4 runs (9 atoms, 80 k-points): from 6 s (bands at 1 k-point) to 14 s (bands at 56 k-points) on 4 vCPUs (Intel Xeon), summing to 32 s.", "r²SCAN single point with band energies (9 atoms, 80 k-points, bands at 197 k-points): 6 s on 16 vCPUs (AMD EPYC).", "Together these used 15 vCPU-minutes."]}}